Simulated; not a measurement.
{"formula": "HfRu4Sn3", "space_group": "I4/mmm", "property": "relaxed structure and formation energy", "method": {"name": "r²SCAN", "program": "dft", "known_error": "On alloys and other crystals with few anions or none in our tests, it missed measured formation enthalpies by 0.05 eV per atom and volumes by 1.5% on average. Its competing phases and elements may have used any of our builds. Put on one zero, their energies agreed within 0.13 meV per atom in nine of ten, but about one magnetic run in fifty ended in another state."}, "notes": ["A learned potential took the relaxation's first steps, and DFT finished it. No distortion of lower symmetry was looked for, except any that an order of spins or orbitals brings, so the crystal may be unstable against one.", "The values with spin–orbit coupling rest on a further run, with no atom moved. All the others leave it out.", "The hull is built from a list of measured and predicted phases of these elements, in the same method. Most of those were relaxed by a learned potential and then loosely by DFT, which in a few left the potential's cell as it was.", "In our tests the cohesive energies of 22 transition metals missed by 0.4 eV per atom on average, and a compound carries its elements' errors in proportion.", "The states at the Fermi level are averaged over about 0.1 eV.", "A label such as Sn1 counts that element's sites, in the structure's order.", "The formation energy is relative to hcp Hf, hcp Ru and grey Sn.", "Our list of phases has no other structure of this formula, so none was compared.", "r²SCAN puts grey tin, the reference for Sn, about 0.1 eV per atom too far below white tin, the metal (against the real difference in Mehl et al., arXiv:2010.07168). So a metal's formation energy can be about 0.1 eV too high for each Sn atom, as our fit to measured intermetallics also finds, with a wide scatter. That changes its energy above the hull only where elemental Sn is a competing phase."], "structure": {"cell": {"a": 4.528, "c": 12.805}, "sites": [["Hf", "2a", 0, 0, 0], ["Ru", "8g", 0, 0.5, 0.1265], ["Sn", "2b", 0, 0, 0.5], ["Sn", "4e", 0, 0, 0.2484]], "relaxed_in": "r²SCAN", "before_relaxation": {"source": "a calculated one from the Alexandria database", "space_group": "I4/mmm", "cell": {"a": 4.563, "c": 12.909}, "sites": [["Hf", "2a", 0, 0, 0], ["Ru", "8g", 0, 0.5, 0.1258], ["Sn", "2b", 0, 0, 0.5], ["Sn", "4e", 0, 0, 0.2483]]}}, "values": {"formation_energy_eV_per_atom": -0.363, "energy_above_hull_meV_per_atom": 41, "cohesive_energy_eV_per_atom": 5.53, "band_gap_eV": 0.0, "states_at_fermi_level_per_eV_per_atom": 0.21, "unenhanced_sommerfeld_coefficient_mJ_per_K2_per_mol_of_atoms": 0.5, "density_g_per_cm3": 11.88, "volume_Å3_per_atom": 16.41, "magnetic_order": "none", "formation_energy_with_spin_orbit_eV_per_atom": -0.361, "band_gap_with_spin_orbit_eV": 0.0, "states_at_fermi_level_with_spin_orbit_per_eV_per_atom": 0.2, "dimensions_of_bonding": 3, "is_polar": false, "nearest_neighbours_Å": {"Ru–Sn": 2.75, "Hf–Ru": 2.78}, "neighbours": {"Hf": "8 Ru at 2.78 Å and 6 Sn (2 at 3.18 and 4 at 3.20 Å)", "Ru": "6 Sn (2 at 2.75, 2 at 2.77 and 2 at 2.78 Å), 2 Hf at 2.78 Å and 6 Ru (1 at 3.16, 4 at 3.20 and 1 at 3.24 Å)", "Sn1": "8 Ru at 2.78 Å, 4 Hf at 3.20 Å and 2 Sn at 3.22 Å", "Sn2": "8 Ru (4 at 2.75 and 4 at 2.77 Å), 1 Hf at 3.18 Å and 5 Sn (4 at 3.20 and 1 at 3.22 Å)"}, "lowest_mixture_of_other_formulas": [{"formula": "Ru2HfSn", "space_group": "Fm-3m", "share_of_atoms": 0.5, "formation_energy_eV_per_atom": -0.683, "structure_is_from": "the Materials Project"}, {"formula": "Ru2Sn3", "space_group": "P-4c2", "share_of_atoms": 0.417, "formation_energy_eV_per_atom": -0.151, "structure_is_from": "the Materials Project"}, {"formula": "Ru", "share_of_atoms": 0.083}], "energy_above_that_mixture_meV_per_atom": 41}, "notes_on_the_results": {"notes": ["No lower state came from starting with parallel spins.", "It has no gap, as the valence and conduction bands overlap, by at least 0.41 eV.", "With spin–orbit coupling it has no gap, as the valence and conduction bands overlap by at least 0.34 eV. Without it there is none, as they overlap by at least 0.41 eV. The two overlaps come from different k-points, so a change in them needn't all be the coupling's."]}, "run_times": {"relaxation_and_ground_state": ["The learned potential PET-MAD, first guess at the structure, which DFT may not use (8 atoms): 12 s on 4 vCPUs (AMD EPYC).", "r²SCAN single point, 5 runs (8 atoms): from 7 s (243 k-points, light settings) to 13 s (800 k-points) on 4 vCPUs (AMD EPYC), summing to 49 s.", "r²SCAN relaxation (8 atoms, 256 k-points, 5 steps): 13 s on 4 vCPUs (AMD EPYC).", "r²SCAN single point with band energies, 3 runs (8 atoms, 400 k-points): from 15 s (bands at 44 k-points) to 25 s (bands at 153 k-points) on 4 vCPUs (AMD EPYC), summing to 55 s.", "r²SCAN single point with band energies (8 atoms, 400 k-points, bands at 547 k-points): 16 s on 16 vCPUs (AMD EPYC).", "r²SCAN single point with density of states (8 atoms, 147 k-points, 1,176-point k-mesh for the density of states): 13 s on 4 vCPUs (AMD EPYC).", "r²SCAN+SOC single point with density of states (8 atoms, 147 k-points, 1,176-point k-mesh for the density of states): 51 s on 16 vCPUs (AMD EPYC).", "r²SCAN+SOC single point with band energies (8 atoms, 147 k-points, bands at 10 k-points): 20 s on 4 vCPUs (AMD EPYC).", "Together these used 29 vCPU-minutes."]}}